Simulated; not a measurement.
{"formula": "Li4TeO5", "space_group": "P-1", "property": "infrared spectrum", "method": {"name": "r²SCAN, from the harmonic vibrations at Γ and the Born charges", "program": "dft", "known_error": "In our tests of r²SCAN on 200 measured infrared and Raman lines of 41 crystals, half of the frequencies were within 1.6% and nine in ten within 7%, soft ones worst, but no intensity was compared with a measurement."}, "notes": ["By symmetry, the optical modes are 27Ag, seen in Raman spectra alone; and 30Au, seen in infrared spectra alone.", "Only a few kinds of bond are examined in naming a mode's motion, so it may also stretch others.", "The lines are at their harmonic, transverse frequencies. Stability away from Γ wasn't calculated. Intensities are areas, averaged over directions and for a mole of the formula as it's written. A relative one has the largest as 100, and is null where symmetry forbids the line. Only the main shares of the kinetic energy are given.", "The values leave out spin–orbit coupling.", "The remaining notes are on the crystal's structure and ground state.", "The gap in r²SCAN is typically 20 to 30% too narrow, by our tests."], "structure": {"cell": {"a": 5.1, "b": 5.162, "c": 7.749, "alpha": 107.7, "beta": 101.99, "gamma": 101.72}, "sites": [["Li", "1a", 0, 0, 0], ["Li", "1f", 0.5, 0, 0.5], ["Li", "2i", 0.0739, 0.196, 0.6813], ["Li", "2i", 0.2043, 0.3861, 0.3961], ["Li", "2i", 0.271, 0.6058, 0.1127], ["Te", "2i", 0.3911, 0.7893, 0.788], ["O", "2i", 0.0755, 0.6101, 0.847], ["O", "2i", 0.1636, 0.817, 0.5725], ["O", "2i", 0.2812, 0.0097, 0.2494], ["O", "2i", 0.3677, 0.1688, 0.9561], ["O", "2i", 0.449, 0.4384, 0.6694]], "relaxed_in": "r²SCAN", "starting_structure": "a measured one from the Crystallography Open Database"}, "values": {"infrared_active_lines": 30, "strongest_line_cm-1": 362, "its_intensity_km_per_mol": 732, "total_intensity_km_per_mol": 5760, "highest_polar_longitudinal_frequency_cm-1": 797, "lines": [{"frequency_cm-1": 82, "symmetry": "Au", "relative_intensity": 27, "raman_active": false, "kinetic_energy": "Li 93%"}, {"frequency_cm-1": 106, "symmetry": "Ag", "relative_intensity": null, "raman_active": true, "kinetic_energy": "Te 58%, O 30%", "motion": "turns Te₂O₁₀ groups"}, {"frequency_cm-1": 158, "symmetry": "Ag", "relative_intensity": null, "raman_active": true, "kinetic_energy": "Te 67%, O 28%", "motion": "turns Te₂O₁₀ groups"}, {"frequency_cm-1": 209, "symmetry": "Au", "relative_intensity": 23, "raman_active": false, "kinetic_energy": "Li 84%"}, {"frequency_cm-1": 229, "symmetry": "Ag", "relative_intensity": null, "raman_active": true, "kinetic_energy": "O 47%, Te 35%, Li 18%"}, {"frequency_cm-1": 230, "symmetry": "Au", "relative_intensity": 16, "raman_active": false, "kinetic_energy": "Li 54%, O 41%"}, {"frequency_cm-1": 240, "symmetry": "Ag", "relative_intensity": null, "raman_active": true, "kinetic_energy": "O 47%, Te 32%, Li 20%"}, {"frequency_cm-1": 242, "symmetry": "Ag", "relative_intensity": null, "raman_active": true, "kinetic_energy": "O 67%, Li 18%"}, {"frequency_cm-1": 247, "symmetry": "Au", "relative_intensity": 22, "raman_active": false, "kinetic_energy": "Li 72%, O 27%"}, {"frequency_cm-1": 251, "symmetry": "Au", "relative_intensity": 3, "raman_active": false, "kinetic_energy": "O 75%, Li 24%", "motion": "bends Te₂O₁₀ groups"}, {"frequency_cm-1": 264, "symmetry": "Ag", "relative_intensity": null, "raman_active": true, "kinetic_energy": "Li 71%, O 16%"}, {"frequency_cm-1": 270, "symmetry": "Au", "relative_intensity": 41, "raman_active": false, "kinetic_energy": "O 53%, Li 44%"}, {"frequency_cm-1": 274, "symmetry": "Au", "relative_intensity": 9, "raman_active": false, "kinetic_energy": "O 48%, Li 47%"}, {"frequency_cm-1": 282, "symmetry": "Au", "relative_intensity": 24, "raman_active": false, "kinetic_energy": "Li 74%, O 19%"}, {"frequency_cm-1": 284, "symmetry": "Ag", "relative_intensity": null, "raman_active": true, "kinetic_energy": "Li 79%, O 19%"}, {"frequency_cm-1": 290, "symmetry": "Ag", "relative_intensity": null, "raman_active": true, "kinetic_energy": "O 75%", "motion": "bends Te₂O₁₀ groups"}, {"frequency_cm-1": 311, "symmetry": "Ag", "relative_intensity": null, "raman_active": true, "kinetic_energy": "Li 62%, O 37%"}, {"frequency_cm-1": 312, "symmetry": "Au", "relative_intensity": 30, "raman_active": false, "kinetic_energy": "Li 53%, O 33%"}, {"frequency_cm-1": 318, "symmetry": "Au", "relative_intensity": 28, "raman_active": false, "kinetic_energy": "Li 57%, O 43%"}, {"frequency_cm-1": 318, "symmetry": "Ag", "relative_intensity": null, "raman_active": true, "kinetic_energy": "Li 52%, O 47%"}, {"frequency_cm-1": 327, "symmetry": "Au", "relative_intensity": 31, "raman_active": false, "kinetic_energy": "Li 58%, O 38%"}, {"frequency_cm-1": 331, "symmetry": "Au", "relative_intensity": 32, "raman_active": false, "kinetic_energy": "Li 71%, O 25%"}, {"frequency_cm-1": 331, "symmetry": "Ag", "relative_intensity": null, "raman_active": true, "kinetic_energy": "O 75%, Li 20%", "motion": "bends Te₂O₁₀ groups"}, {"frequency_cm-1": 347, "symmetry": "Ag", "relative_intensity": null, "raman_active": true, "kinetic_energy": "Li 57%, O 41%"}, {"frequency_cm-1": 347, "symmetry": "Au", "relative_intensity": 60, "raman_active": false, "kinetic_energy": "O 54%, Li 40%", "motion": "bends Te₂O₁₀ groups"}, {"frequency_cm-1": 359, "symmetry": "Au", "relative_intensity": 53, "raman_active": false, "kinetic_energy": "O 66%, Li 29%", "motion": "bends Te₂O₁₀ groups"}, {"frequency_cm-1": 362, "symmetry": "Au", "relative_intensity": 100, "raman_active": false, "kinetic_energy": "O 49%, Li 44%"}, {"frequency_cm-1": 365, "symmetry": "Ag", "relative_intensity": null, "raman_active": true, "kinetic_energy": "O 80%, Li 20%", "motion": "bends Te₂O₁₀ groups"}, {"frequency_cm-1": 381, "symmetry": "Ag", "relative_intensity": null, "raman_active": true, "kinetic_energy": "Li 83%, O 15%"}, {"frequency_cm-1": 385, "symmetry": "Ag", "relative_intensity": null, "raman_active": true, "kinetic_energy": "O 53%, Li 46%"}, {"frequency_cm-1": 388, "symmetry": "Au", "relative_intensity": 14, "raman_active": false, "kinetic_energy": "Li 78%, O 21%"}, {"frequency_cm-1": 399, "symmetry": "Ag", "relative_intensity": null, "raman_active": true, "kinetic_energy": "Li 85%"}, {"frequency_cm-1": 405, "symmetry": "Au", "relative_intensity": 33, "raman_active": false, "kinetic_energy": "Li 60%, O 36%"}, {"frequency_cm-1": 408, "symmetry": "Ag", "relative_intensity": null, "raman_active": true, "kinetic_energy": "Li 61%, O 38%"}, {"frequency_cm-1": 414, "symmetry": "Au", "relative_intensity": 6, "raman_active": false, "kinetic_energy": "Li 88%"}, {"frequency_cm-1": 432, "symmetry": "Au", "relative_intensity": 2, "raman_active": false, "kinetic_energy": "Li 56%, O 41%"}, {"frequency_cm-1": 443, "symmetry": "Au", "relative_intensity": 1, "raman_active": false, "kinetic_energy": "O 75%, Li 25%", "motion": "bends Te₂O₁₀ groups"}, {"frequency_cm-1": 449, "symmetry": "Ag", "relative_intensity": null, "raman_active": true, "kinetic_energy": "Li 62%, O 35%"}, {"frequency_cm-1": 465, "symmetry": "Au", "relative_intensity": 37, "raman_active": false, "kinetic_energy": "Li 50%, O 49%"}, {"frequency_cm-1": 469, "symmetry": "Au", "relative_intensity": 6, "raman_active": false, "kinetic_energy": "Li 63%, O 36%"}, {"frequency_cm-1": 476, "symmetry": "Ag", "relative_intensity": null, "raman_active": true, "kinetic_energy": "O 89%", "motion": "bends Te₂O₁₀ groups"}, {"frequency_cm-1": 483, "symmetry": "Ag", "relative_intensity": null, "raman_active": true, "kinetic_energy": "Li 48%, O 45%"}, {"frequency_cm-1": 484, "symmetry": "Au", "relative_intensity": 9, "raman_active": false, "kinetic_energy": "O 61%, Li 38%", "motion": "bends Te₂O₁₀ groups"}, {"frequency_cm-1": 508, "symmetry": "Ag", "relative_intensity": null, "raman_active": true, "kinetic_energy": "O 71%, Li 22%", "motion": "bends Te₂O₁₀ groups"}, {"frequency_cm-1": 518, "symmetry": "Ag", "relative_intensity": null, "raman_active": true, "kinetic_energy": "O 77%, Li 20%"}, {"frequency_cm-1": 524, "symmetry": "Au", "relative_intensity": 14, "raman_active": false, "kinetic_energy": "Li 62%, O 28%"}, {"frequency_cm-1": 556, "symmetry": "Au", "relative_intensity": 9, "raman_active": false, "kinetic_energy": "O 48%, Li 46%"}, {"frequency_cm-1": 585, "symmetry": "Ag", "relative_intensity": null, "raman_active": true, "kinetic_energy": "O 96%", "motion": "stretches Te–O symmetrically"}, {"frequency_cm-1": 604, "symmetry": "Au", "relative_intensity": 26, "raman_active": false, "kinetic_energy": "O 58%, Li 32%", "motion": "stretches Te–O"}, {"frequency_cm-1": 654, "symmetry": "Ag", "relative_intensity": null, "raman_active": true, "kinetic_energy": "O 88%", "motion": "stretches Te–O antisymmetrically"}, {"frequency_cm-1": 662, "symmetry": "Au", "relative_intensity": 17, "raman_active": false, "kinetic_energy": "O 93%", "motion": "stretches Te–O antisymmetrically"}, {"frequency_cm-1": 677, "symmetry": "Au", "relative_intensity": 58, "raman_active": false, "kinetic_energy": "O 82%", "motion": "stretches Te–O antisymmetrically"}, {"frequency_cm-1": 693, "symmetry": "Ag", "relative_intensity": null, "raman_active": true, "kinetic_energy": "O 88%", "motion": "stretches Te–O antisymmetrically"}, {"frequency_cm-1": 701, "symmetry": "Ag", "relative_intensity": null, "raman_active": true, "kinetic_energy": "O 90%", "motion": "stretches Te–O"}, {"frequency_cm-1": 710, "symmetry": "Au", "relative_intensity": 37, "raman_active": false, "kinetic_energy": "O 83%", "motion": "stretches Te–O antisymmetrically"}, {"frequency_cm-1": 721, "symmetry": "Au", "relative_intensity": 17, "raman_active": false, "kinetic_energy": "O 95%", "motion": "stretches Te–O"}, {"frequency_cm-1": 744, "symmetry": "Ag", "relative_intensity": null, "raman_active": true, "kinetic_energy": "O 89%", "motion": "stretches Te–O"}]}, "ground_state": {"method": "r²SCAN", "program": "dft", "energy_above_hull_meV_per_atom": 0, "magnetic_order": "none"}, "notes_on_the_results": {"notes": ["The Born charges, as means over directions and each element's atoms, are 1.12 for Li, 4.47 for Te and −1.79 for O. A line's dipole needn't follow from the mean Born charges, since their principal values run from 0.67 to 1.41 for Li and from −2.56 to −1.38 for O."]}, "run_times": {"this_property": ["r²SCAN DFPT Γ-point phonons, permittivity and Born charges with their ground state (20 atoms, 60 k-points, further k-points of its own for the field's response): 63 s on 16 vCPUs (Intel Xeon)."]}}